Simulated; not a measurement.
{"formula": "CeNBr", "space_group": "P4/nmm", "property": "electric field gradients and quadrupole couplings", "method": {"name": "r²SCAN+rVV10", "program": "dft", "known_error": "In our tests on 74 crystals, 83 quadrupole couplings of various elements lay typically 10% from the measured ones, and within 25% four times in five, though small ones can be far off."}, "notes": ["The gradients are for atoms at rest. Vzz is the tensor's principal value of largest size. A coupling is the size of eQVzz/h, for the isotope's tabulated quadrupole moment Q (Stone, IAEA, INDC(NDS)-0833, 2021).", "Spin–orbit coupling is left out, which can move the gradients at and beside Ce. In our tests it moved some heavy elements' by next to nothing, and Bi's in Bi₂Se₃ by over half.", "The remaining notes are on the crystal's structure and ground state.", "The gap in r²SCAN+rVV10 is typically 20 to 30% too narrow, by our tests."], "structure": {"origin_choice": 2, "cell": {"a": 3.932, "c": 7.983}, "sites": [["Ce", "2c", 0.25, 0.25, 0.1432], ["N", "2a", 0.75, 0.25, 0], ["Br", "2c", 0.25, 0.25, 0.6509]], "relaxed_in": "r²SCAN+rVV10", "starting_structure": "a calculated one, made by putting other elements into a structure from the Materials Project or the Crystallography Open Database and relaxing it with the learned potential PET-OMat"}, "values": {"sites": {"Ce": {"Vzz_1e21_V_per_m2": 14.7, "asymmetry": 0.0}, "N": {"Vzz_1e21_V_per_m2": 0.41, "asymmetry": 0.0, "isotope": "14N", "quadrupole_coupling_size_MHz": 0.203, "highest_NQR_line_MHz": 0.152}, "Br": {"Vzz_1e21_V_per_m2": -4.0, "asymmetry": 0.0, "Vzz_axis": "along c", "isotope": "79Br", "quadrupole_coupling_size_MHz": 29.8, "highest_NQR_line_MHz": 14.9}}}, "ground_state": {"method": "r²SCAN+rVV10", "program": "dft", "energy_above_hull_meV_per_atom": 0, "magnetic_order": "none"}, "notes_on_the_results": {"notes": ["By Löwdin's projections, Br's p orbital along the axis of Vzz holds 1.81 electrons, and the two across it 1.78 each on average. These counts move charge from anions to cations, so they compare only between sites with like neighbours, and to about 0.03 electron. In our tests an imbalance of under 0.2 electron followed the gradient poorly."]}, "run_times": {"this_property": ["r²SCAN+rVV10 single point with electric field gradients (6 atoms, 294 k-points): 10 s on 4 vCPUs (AMD EPYC).", "r²SCAN+rVV10 single point (6 atoms, 294 k-points): 34 s on 4 vCPUs (Intel Xeon).", "Together these used 2.9 vCPU-minutes."]}}